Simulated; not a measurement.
{"formula": "Cs3Nb2AsSe11", "space_group": "Cc", "property": "relaxed structure and ground state", "method": {"name": "revPBE", "program": "dft", "in_general": "The crystal is relaxed with density functional theory in a plane-wave PAW code, using revPBE, a GGA functional, with spin. DFT starts from a learned potential's guess (PET-MAD or PET-OMat) where that lies near the starting structure, and from the starting structure too where the guess goes far. A few collinear magnetic orders are tried wherever a moment survives, and the relaxation keeps the starting symmetry unless such an order lowers it. All this is at 0 K, for perfectly ordered crystals, without zero-point energy, spin–orbit coupling, a Hubbard U or long-range dispersion forces."}, "values": {"volume_Å3_per_atom": 38.43, "density_g_per_cm3": 3.88, "formation_energy_eV_per_atom": -0.746, "band_gap_eV": 1.24, "least_direct_gap_eV": 1.32, "magnetic_order": "none"}, "structure": {"cell": {"a": 16.005, "b": 15.077, "c": 10.88, "beta": 95.51}, "sites": [["Cs", "4a", 0, 0.0702, 0], ["Cs", "4a", 0.1239, 0.4063, 0.7559], ["Cs", "4a", 0.2571, 0.0691, 0.6433], ["Nb", "4a", 0.2013, 0.2296, 0.2668], ["Nb", "4a", 0.3873, 0.3003, 0.0932], ["As", "4a", 0.4664, 0.1705, 0.8414], ["Se", "4a", 0.0262, 0.1613, 0.6706], ["Se", "4a", 0.1039, 0.2947, 0.085], ["Se", "4a", 0.1154, 0.3335, 0.4122], ["Se", "4a", 0.1437, 0.0909, 0.3199], ["Se", "4a", 0.2216, 0.2087, 0.0295], ["Se", "4a", 0.3025, 0.4441, 0.0313], ["Se", "4a", 0.3003, 0.3939, 0.2388], ["Se", "4a", 0.3121, 0.2628, 0.456], ["Se", "4a", 0.3654, 0.1848, 0.2873], ["Se", "4a", 0.406, 0.1257, 0.0324], ["Se", "4a", 0.407, 0.3161, 0.8543]], "relaxed_in": "revPBE", "starting_structure": "a measured one from the Crystallography Open Database", "before_relaxation": {"space_group": "Cc", "cell": {"a": 15.254, "b": 13.748, "c": 10.187, "beta": 98.37}, "sites": [["Cs", "4a", 0, 0.0683, 0], ["Cs", "4a", 0.1088, 0.4239, 0.7581], ["Cs", "4a", 0.2521, 0.0761, 0.6726], ["Nb", "4a", 0.1986, 0.2302, 0.2736], ["Nb", "4a", 0.3805, 0.2973, 0.0875], ["As", "4a", 0.4662, 0.1649, 0.8272], ["Se", "4a", 0.0277, 0.1669, 0.6697], ["Se", "4a", 0.0895, 0.3078, 0.084], ["Se", "4a", 0.1156, 0.336, 0.4323], ["Se", "4a", 0.1316, 0.0873, 0.3293], ["Se", "4a", 0.2045, 0.2109, 0.0186], ["Se", "4a", 0.2949, 0.4583, 0.0279], ["Se", "4a", 0.3017, 0.4036, 0.2461], ["Se", "4a", 0.3247, 0.2558, 0.4738], ["Se", "4a", 0.3655, 0.17, 0.2918], ["Se", "4a", 0.3957, 0.1104, 0.0126], ["Se", "4a", 0.3973, 0.3198, 0.8341]]}}, "measured": ["Measured at an unlisted temperature: a = 15.254 Å, b = 13.748 Å, c = 10.187 Å and β = 98.37° (Do and Kanatzidis, Journal of Alloys and Compounds 381, 41, 2004; COD 1536475). The relaxed volume is 23.6% larger. In the measured cell, the relaxed fractional coordinates put the farthest atom 0.31 Å from its measured place. One Cs atom's nearest neighbours in the measured crystal include Se at 3.56 Å, and in the relaxed one those two lie 3.99 Å apart."], "notes_on_the_results": {"notes": ["Relaxed Cs₃Nb₂AsSe₁₁: space group Cc, 34 atoms in the primitive cell, 38.43 Å³ per atom, 3.88 g/cm³", "Neighbours: Cs1 has 10 Se at 3.73 to 4.35 Å [1 more Se at 4.60 Å]. Cs2 has 10 Se at 3.89 to 4.54 Å [2 more Se at 4.75 to 4.88 Å]. Cs3 has 7 Se at 3.67 to 4.43 Å and 1 As at 4.10 Å [3 more Se at 4.73 to 4.78 Å]. Nb1 and Nb2 have 7 Se at 2.37 to 3.01 Å [distorted NbSe₇ pentagonal bipyramid]. As has 3 Se (1 at 2.40, 1 at 2.43 and 1 at 2.47 Å) and 1 Cs at 4.10 Å. Se1 and Se4 have 1 Nb at 2.37 to 2.38 Å and 4 Cs at 3.67 to 4.08 Å. Se2 and Se8 have 1 Se at 2.40 to 2.41 Å, 1 Nb at 2.59 to 2.63 Å (Se–Se–Nb 64 to 65°) and 2 Cs at 3.72 to 4.00 Å. Se3 and Se10 have 1 As at 2.43 to 2.47 Å, 1 Nb at 2.69 to 2.74 Å (As–Se–Nb 90 to 110°) and 2 Cs at 3.89 to 4.28 Å. Se5 has 1 Se at 2.41 Å, 2 Nb at 2.65 and 3.01 Å and 3 Cs (1 at 4.10 and 2 at 4.39 Å). Se6 has 1 Se at 2.38 Å, 1 Nb at 2.61 Å (Se–Se–Nb 63°) and 3 Cs (1 at 3.73, 1 at 3.98 and 1 at 4.54 Å). Se7 has 1 Se at 2.38 Å, 2 Nb at 2.62 and 2.97 Å and 2 Cs at 4.10 and 4.15 Å. Se9 has 1 Se at 2.40 Å, 2 Nb at 2.70 and 2.79 Å and 2 Cs at 4.40 and 4.43 Å. Se11 has 1 As at 2.40 Å, 1 Nb at 2.66 Å (As–Se–Nb 93°) and 1 Cs at 4.35 Å. The shortest Nb–Nb distance is 3.83 Å.", "Formation energy: −0.746 eV per atom, from bcc Cs (space group Im-3m), bcc Nb (space group Im-3m), grey As (space group R-3m) and trigonal Se (space group P3_121).", "Magnetism: no moments survive from a start with parallel spins.", "Band gap (revPBE): 1.24 eV, indirect, from Γ to a point near k = (0.99, 0, −0.45). The least direct gap is 1.32 eV, at a point near k = (0.82, 0, −0.45). Here k is in the reciprocal axes of the conventional cell."]}, "run_times": {"this_calculation": ["The learned potential PET-MAD, first guess at the structure, which DFT may not use (34 atoms): 17 s on 4 vCPUs (AMD EPYC).", "revPBE single point (34 atoms, 12 k-points, spin-polarised): 75 s on 16 vCPUs (Intel Xeon).", "revPBE relaxation, 3 runs (34 atoms): from 38 s (12 k-points, 8 steps) to 44 s (32 k-points, 2 steps) on 16 vCPUs, summing to 2.0 min.", "revPBE single point with band energies, 3 runs (34 atoms, 12 k-points): from 37 s (bands at 15 k-points) to 60 s (bands at 21 k-points) on 16 vCPUs, summing to 2.5 min.", "Together these used 94 vCPU-minutes."]}}